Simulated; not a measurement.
{"formula": "SrC2", "space_group": "C2/c", "property": "surface energy and band edges", "of": {"face": "(1 0 -1)", "termination": "C, with Sr at 0.17 Å beneath it as cut"}, "method": {"name": "r²SCAN on a slab, with HSE06 for the band edges that are marked so", "program": "dft", "known_error": "In our tests on ten faces, ionisation energies were on average 0.4 eV off in HSE06 and 0.8 in r²SCAN, and up to 1.1 and 1.7 too low (MgO), and seven faces' affinities 0.3 and 0.4 eV off on average, and up to 0.9 and 1.2; the surface energy is untested."}, "notes": ["The band edges are the crystal's own, and leave out the face's states in the gap.", "The cut breaks 10.2 Sr–C (2.80 Å) bonds per nm², for the two new faces together.", "The slab is bare and stoichiometric. A learned potential (PET-OMat) chose its cut and starting positions, from which r²SCAN relaxed it, with its middle held. A reconstruction may have been missed.", "The remaining notes are on the crystal's structure and ground state.", "The gap in r²SCAN is typically 20 to 30% too narrow, by our tests."], "structure": {"cell": {"a": 7.04, "b": 4.457, "c": 7.718, "beta": 107.35}, "sites": [["Sr", "4e", 0, 0.1796, 0.25], ["C", "8f", 0.2221, 0.3543, 0.9439]], "relaxed_in": "r²SCAN", "starting_structure": "a calculated one from the Materials Project", "slab": {"atoms": 42, "thickness_A": 20.7, "surface_cell": {"a": 4.46, "b": 8.76, "gamma": 90.0}}}, "values": {"surface_energy_J_per_m2": 0.42, "ionisation_energy_eV": 5.22, "electron_affinity_eV": 2.69, "ionisation_energy_hse06_eV": 5.88, "electron_affinity_hse06_eV": 2.41, "gap_at_face_eV": 2.27, "filled_surface_states_above_valence_top_eV": 0.27, "tensile_surface_stress_averaged_over_directions_N_per_m": 0.8, "outer_atoms_move_out_from_slab_middle_A": {"C": -0.08}}, "ground_state": {"method": "r²SCAN", "program": "dft", "energy_above_hull_meV_per_atom": 7, "magnetic_order": "none"}, "run_times": {"this_property": ["The learned potential PET-OMat, first guess at the structure, which DFT may not use (6 atoms): 8 s on 4 vCPUs (AMD EPYC).", "The learned potential PET-OMat, screening and relaxations of candidate slabs, 3 runs (at most 128 atoms): from 72 s (1 face) to 3.5 min (14 faces) on 16 vCPUs (Intel Xeon), summing to 6.1 min.", "r²SCAN relaxation in a fixed cell, 6 runs (cell with vacuum): from 9 s (24 atoms, 12 k-points, 6 steps) to 23 s (36 atoms, 12 k-points, 6 steps) on 16 vCPUs (AMD EPYC), summing to 96 s.", "r²SCAN single point, 6 runs (15 k-points, cell with vacuum): from 9 s (24 atoms) to 18 s (42 atoms) on 16 vCPUs (AMD EPYC), summing to 75 s.", "r²SCAN single point, 6 runs: from 7 s (6 atoms, 135 k-points) to 18 s (30 atoms, 6 k-points, cell with vacuum) on 4 vCPUs (AMD EPYC), summing to 76 s.", "r²SCAN single point with band energies, 3 runs (15 k-points, cell with vacuum): from 31 s (42 atoms, bands at 26 k-points) to 42 s (42 atoms, bands at 35 k-points) on 16 vCPUs (AMD EPYC), summing to 1.9 min.", "r²SCAN single point with band energies, 2 runs (6 atoms, bands at 1 k-point): 5 s (75 k-points) and 6 s (64 k-points) on 4 vCPUs (AMD EPYC).", "HSE06 single point with band energies (6 atoms, 75 k-points, bands at 2 k-points): 11 s on 16 vCPUs (AMD EPYC).", "HSE06 single point, 3 runs (6 k-points, cell with vacuum): from 3.5 min (30 atoms) to 4.9 min (24 atoms) on 16 vCPUs (AMD EPYC), summing to 13 min.", "Together these used 6.4 vCPU-hours.", "These runs were for 3 cuts of its faces together."]}}